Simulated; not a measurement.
{"formula": "RbK3(SeO3)2", "space_group": "P-3", "property": "relaxed structure and formation energy", "method": {"name": "r²SCAN", "program": "dft", "known_error": "On oxides and halides in our tests, it missed measured formation enthalpies by 0.07 eV per atom and volumes by 1% on average. Its competing phases and elements may have used any of our builds. Put on one zero, their energies agreed within 0.13 meV per atom in nine of ten, but about one magnetic run in fifty ended in another state."}, "notes": ["A learned potential took the relaxation's first steps, and DFT finished it. No distortion of lower symmetry was looked for, except any that an order of spins or orbitals brings, so the crystal may be unstable against one.", "The hull is built from a list of measured and predicted phases of these elements, in the same method. Most of those were relaxed by a learned potential and then loosely by DFT, which in a few left the potential's cell as it was.", "A label such as K1 counts that element's sites, in the structure's order.", "The formation energy is relative to bcc Rb, bcc K, trigonal Se and O₂ molecules.", "Our list of phases has no other structure of this formula, so none was compared.", "The gap in r²SCAN is typically 20 to 30% too narrow, by our tests."], "structure": {"cell": {"a": 6.193, "c": 7.2}, "sites": [["Rb", "1a", 0, 0, 0], ["K", "1b", 0, 0, 0.5], ["K", "2d", "1/3", "2/3", 0.3639], ["Se", "2d", "1/3", "2/3", 0.8223], ["O", "6g", 0.1292, 0.3915, 0.7212]], "relaxed_in": "r²SCAN", "before_relaxation": {"source": "a calculated one, made by putting other elements into a structure from the Materials Project or the Crystallography Open Database and relaxing it with the learned potential PET-OMat", "space_group": "P-3", "cell": {"a": 6.323, "c": 7.257}, "sites": [["Rb", "1a", 0, 0, 0], ["K", "1b", 0, 0, 0.5], ["K", "2d", "1/3", "2/3", 0.3644], ["Se", "2d", "1/3", "2/3", 0.8231], ["O", "6g", 0.1247, 0.3933, 0.7229]]}}, "values": {"formation_energy_eV_per_atom": -1.596, "energy_above_hull_meV_per_atom": 11, "cohesive_energy_eV_per_atom": 3.71, "band_gap_eV": 4.74, "gap_is_direct": false, "least_direct_gap_eV": 4.95, "density_g_per_cm3": 3.17, "volume_Å3_per_atom": 19.93, "magnetic_order": "none", "dimensions_of_bonding": 3, "is_polar": false, "nearest_neighbours_Å": {"Se–O": 1.7, "K–O": 2.67, "Rb–O": 2.93}, "neighbours": {"Rb": "6 O at 2.93 Å [RbO₆ octahedron, angles 78 to 102°]", "K1": "6 O at 2.67 Å [KO₆ octahedron]", "K2": "6 O (3 at 2.77 and 3 at 2.99 Å), 5 Se (1 at 3.30, 3 at 3.82 and 1 at 3.90 Å) and 3 K at 3.71 Å [3 more O at 3.58 Å]", "Se": "3 O at 1.70 Å and 5 K (1 at 3.30, 3 at 3.82 and 1 at 3.90 Å)", "O": "1 Se at 1.70 Å, 3 K (1 at 2.67, 1 at 2.77 and 1 at 2.99 Å) and 1 Rb at 2.93 Å"}, "shortest_distances_of_other_pairs_Å": {"Rb–K": 3.6}, "lowest_mixture_of_other_formulas": [{"formula": "K2SeO3", "space_group": "P-3", "share_of_atoms": 0.5, "formation_energy_eV_per_atom": -1.605, "structure_is_by_analogy": true}, {"formula": "RbKSeO3", "space_group": "P-3m1", "share_of_atoms": 0.5, "formation_energy_eV_per_atom": -1.608, "structure_is_from": "OQMD"}], "energy_above_that_mixture_meV_per_atom": 11}, "notes_on_the_results": {"notes": ["No moments survive from a start with parallel spins.", "The band gap is indirect, from A to a point near k = (0.66, −0.33, 0.15). The least direct gap lies at a point near k = (0.66, −0.33, 0.19). Here k is in the reciprocal axes of the conventional cell."]}, "run_times": {"relaxation_and_ground_state": ["The learned potential PET-MAD, first guess at the structure, which DFT may not use (12 atoms): 9 s on 4 vCPUs (Intel Xeon).", "r²SCAN single point, 2 runs (12 atoms): 8 s (4×4×4 k-mesh, spin-polarised) and 16 s (180 k-points) on 4 vCPUs.", "r²SCAN relaxation (12 atoms, 4×4×4 k-mesh, 6 steps): 9 s on 16 vCPUs (AMD EPYC).", "r²SCAN single point with band energies (12 atoms, 4×4×4 k-mesh, bands at 76 k-points): 7 s on 16 vCPUs (AMD EPYC).", "r²SCAN single point with band energies, 2 runs (12 atoms, 4×4×4 k-mesh): 12 s (bands at 46 k-points) and 15 s (bands at 42 k-points) on 4 vCPUs.", "Together these used 8.3 vCPU-minutes."]}}